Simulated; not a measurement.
{"formula": "C2H10Cr2N2O7", "space_group": "C2/c", "property": "spin–orbit splittings at the band edges", "method": {"name": "r²SCAN with spin–orbit coupling", "program": "dft", "known_error": "In our tests on 11 semiconductors with no atom heavier than tellurium, r²SCAN's split-off energies were typically 5% under the measured ones (in Carrier and Wei, arXiv:cond-mat/0403409), while its gaps are usually too narrow, and its spin splittings have had only one test against measurement (Sakano et al., arXiv:1205.3005)."}, "notes": ["The bands, and so the gap, were made self-consistent with spin–orbit coupling, with no atom moved.", "The crystal has an inversion, which with time reversal keeps every level twofold, so no band's spins are split.", "Coordinates of k are in the reciprocal axes of the conventional cell.", "The remaining notes are on the crystal's structure and ground state.", "In our tests on oxides, the gap in r²SCAN with a U missed measured ones by 0.5 eV on average, and was about as often too wide as too narrow."], "values": {"r²SCAN_gap_without_the_coupling_eV": 3.04, "r²SCAN_gap_with_the_coupling_eV": 3.03, "valence_top_at": "Γ", "conduction_bottom_at": "near k = (0.33, 0, 0.33)", "valence_spin_splitting_meV": 0, "valence_spin_splitting_coefficient_α_eV_Å": 0, "conduction_spin_splitting_meV": 0, "conduction_spin_splitting_coefficient_α_eV_Å": 0}, "structure": {"cell": {"a": 13.361, "b": 7.654, "c": 8.427, "beta": 109.1}, "sites": [["N", "8f", 0.1468, 0.0825, 0.2857], ["H", "8f", 0.0493, 0.0355, 0.9029], ["H", "8f", 0.0484, 0.1976, 0.4055], ["H", "8f", 0.1565, 0.0358, 0.7334], ["H", "8f", 0.1482, 0.1823, 0.2042], ["H", "8f", 0.2108, 0.0971, 0.3948], ["Cr", "8f", 0.1219, 0.4134, 0.8435], ["C", "8f", 0.0478, 0.0823, 0.3292], ["O", "4e", 0, 0.4793, 0.25], ["O", "8f", 0.1192, 0.3104, 0.0082], ["O", "8f", 0.139, 0.2777, 0.7091], ["O", "8f", 0.2139, 0.4404, 0.3923]], "relaxed_in": "r²SCAN+U+rVV10 (U = 1 eV on Cr)", "starting_structure": "a measured one from the Crystallography Open Database"}, "ground_state": {"method": "r²SCAN+U+rVV10", "program": "dft", "energy_above_hull_meV_per_atom": 317, "magnetic_order": "none"}, "notes_on_the_results": {"notes": ["Without the coupling, neither edge is a threefold level that lies clear of the other bands, so no split-off energy is given.", "The remaining notes are on the crystal's structure and ground state.", "Its volume ends 6% smaller than in the measured structure from which it began. The calculation leaves out thermal and zero-point expansion."]}, "run_times": {"this_property": ["r²SCAN single point, 2 runs (46 atoms): 5 s (3×3×3 k-mesh) and 13 s (100 k-points) on 16 vCPUs (Intel Xeon).", "r²SCAN single point with band energies, 3 runs (46 atoms, 3×3×3 k-mesh): from 6 s (bands at 11 k-points) to 31 s (bands at 62 k-points) on 16 vCPUs, summing to 44 s.", "r²SCAN+SOC single point with band energies (46 atoms, 3×3×3 k-mesh, with a search for the band edges over many further k-points): 30 s on 16 vCPUs (Intel Xeon).", "Together these used 25 vCPU-minutes."]}}